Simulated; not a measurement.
{"material": "amorphous SiO₂/largely crystalline HfO₂ with an oxide layer of 75% Mg and 25% La", "family": "dipole layers between amorphous silica and largely crystalline hafnia", "design": {"dopant": "La", "codopant": "Mg", "share": 75}, "added_cations_1e14_per_cm2": {"La": 1.81, "Mg": 5.44}, "method": "Learned potentials made this structure. NEP89 quenched the two films, and PET-MAD relaxed them, and then, with every mass set to 25 u, melted the middle of the stack at 5000 K, held it at 3200 K for 4.5 ps, cooled it to 1400 K in 9 ps and then to 100 K, and relaxed it. r²SCAN at 500 eV (PAW, Γ point, dipole correction) then relaxed it for up to 12 steps, towards 0.12 eV/Å. Atoms tagged 0 stayed where the potentials put them, and those tagged 2 moved as one body. The undoped stacks' and crystalline oxides' values were calculated beforehand in the DFT code, with the same PAW files. A threshold shift is the vacuum step of a blank, which is the same stack with a layer of HfO₂, less this stack's.", "check_against_measurements": "This method missed its check: for six elements, differences between mean shifts were 0.32 V off, where 0.25 was allowed and predicting no change gives 0.44. That supports a large change's direction, and not its size. The other quantities are unchecked.", "limits": "There is no silicon channel, gate metal or fixed charge, and the layer was put at the interface by hand. The potentials have no explicit long-range electrostatics. PET-MAD's energies favour large dipoles more than r²SCAN's do, so it probably exaggerates differences between layers. The slab's free faces can set its gap. The melt's height is fixed by an assumed volume for each oxide, which the added thickness mostly repeats.", "note": "This is one small glass. Its step scatters from glass to glass by 0.6 to 1.2 V, depending on the layer, so only the mean of many is a prediction. A state's shares are as the DFT code divides it among the atoms, and another division would give other shares.", "zero_of_the_shifts": "The blank only adds HfO₂ to HfO₂, which should shift nothing, yet its vacuum step lies 0.26 ± 0.05 V from that of the stack with no layer, for an unknown cause. So the zero of these shifts is unsure by about that much, and those from the blank were mostly more negative than the measured ones.", "threshold_shift_of_all_cells_V": {"mean": -0.414, "standard_error": 0.083, "cells": 127, "mean_from_the_stack_with_no_layer": -0.152}, "r2SCAN": {"vacuum_step_hafnia_less_silica_eV": -0.55, "slab_gap_eV": 4.091, "highest_filled_state_shares": {"O": 0.95, "Si": 0.01, "Hf": 0.02, "La": 0.0, "Mg": 0.01}, "lowest_empty_state_shares": {"O": 0.2, "Si": 0.03, "Hf": 0.03, "La": 0.73, "Mg": 0.01}, "threshold_shift_V": -1.076, "largest_force_left_eV_per_angstrom": 0.087, "dopants": {"La": {"effective_coordination_number": 4.24, "oxygen_bond_angstrom": 2.386, "share_of_its_oxygens_on_Si": 0.67, "share_of_its_oxygens_on_Hf": 0.67}, "Mg": {"effective_coordination_number": 4.56, "oxygen_bond_angstrom": 2.041, "share_of_its_oxygens_on_Si": 0.27, "share_of_its_oxygens_on_Hf": 0.85}}, "Si_O_Si_bridges": 42, "oxygens_on_one_Si": 14, "O_O_bonds": 0}, "structure_from_the_learned_potentials": {"cell_angstrom": [10.5, 10.5, 29.0], "elements": "O Si O O O O O O O O O O O Si Si Si O O Si Si O O O O Si Si O Si Si O Si O Si O O O O Si O Si Si O O O Si O O O O O Si O O O O O O O Si O Si O Si O O Si Si Si Si O O O O Hf O O O Hf O O O Hf O O Hf O O Hf Hf O O Hf O O O O Hf O O O O Hf Hf O Hf O Hf Hf O Hf O O O Hf O O Hf O O Hf O O O Hf Hf O Hf O O O O Hf Hf O O Hf O O O O O Hf O O O La Mg Mg O O O Mg O Mg La O O Mg O O Mg", "tags": "10011000111011110011001000001110011011000111110101101001111000011100110012112122211122112221111112212122222121121222112122112111221221122111222111111111111111111", "positions_angstrom": [[9.238, 8.685, 13.146], [8.002, 7.991, 6.361], [7.133, 3.147, 7.732], [7.921, 6.407, 9.726], [0.732, 4.422, 9.958], [8.863, 3.274, 5.824], [6.727, 7.056, 5.974], [1.797, 2.548, 8.811], [0.347, 0.104, 13.311], [5.317, 3.762, 12.596], [1.262, 6.638, 10.897], [3.029, 1.208, 6.897], [8.879, 0.304, 11.59], [4.678, 10.432, 12.65], [10.382, 3.588, 18.731], [1.857, 8.12, 11.392], [7.755, 9.486, 5.699], [6.931, 1.698, 5.475], [4.672, 5.06, 11.827], [7.495, 2.968, 18.579], [6.109, 5.636, 8.107], [7.339, 0.576, 7.835], [7.867, 2.666, 12.427], [2.779, 5.827, 8.713], [5.842, 5.8, 6.52], [6.678, 1.872, 8.602], [9.803, 2.257, 8.28], [6.895, 0.259, 6.277], [4.445, 9.009, 9.885], [1.509, 1.783, 14.703], [1.837, 0.346, 13.968], [10.271, 7.116, 8.492], [10.006, 3.238, 6.961], [3.887, 7.736, 15.586], [5.774, 5.351, 10.66], [5.298, 10.439, 6.279], [4.559, 6.34, 12.778], [6.36, 2.638, 13.166], [10.113, 4.796, 7.407], [2.876, 5.554, 7.113], [8.895, 7.682, 9.15], [7.312, 1.917, 10.076], [2.318, 9.494, 17.802], [4.864, 10.07, 11.047], [10.003, 9.761, 12.141], [9.362, 6.763, 17.659], [8.03, 8.326, 7.946], [3.218, 4.787, 11.096], [1.516, 6.285, 6.528], [3.122, 0.41, 12.933], [8.502, 1.806, 11.18], [4.183, 9.732, 8.445], [5.679, 1.195, 12.952], [0.881, 2.665, 6.312], [4.234, 6.1, 6.389], [9.039, 8.361, 10.577], [2.165, 8.023, 12.913], [3.07, 8.327, 10.345], [2.042, 5.411, 10.137], [3.01, 3.944, 6.919], [10.464, 6.344, 7.068], [6.355, 4.455, 5.705], [4.367, 0.51, 7.482], [9.183, 4.794, 15.165], [9.961, 2.446, 10.785], [6.276, 6.364, 9.527], [2.219, 2.569, 7.231], [7.271, 3.165, 6.119], [0.329, 2.895, 9.487], [5.574, 7.824, 9.666], [9.401, 7.14, 6.062], [5.075, 1.674, 8.385], [7.478, 1.96, 19.895], [9.228, 10.068, 23.097], [5.782, 7.024, 17.716], [8.561, 1.98, 17.648], [5.727, 8.604, 21.704], [7.337, 8.306, 17.896], [2.227, 0.827, 21.517], [2.228, 3.352, 21.705], [7.478, 0.861, 23.473], [8.973, 9.134, 15.289], [5.415, 5.686, 15.388], [1.921, 5.706, 15.214], [7.476, 7.486, 21.993], [3.976, 6.112, 23.465], [3.945, 7.122, 19.92], [4.343, 3.098, 18.166], [2.228, 10.069, 23.098], [3.979, 8.92, 23.525], [9.226, 0.822, 21.514], [3.841, 9.541, 16.532], [7.42, 7.09, 19.718], [7.34, 8.183, 15.721], [3.784, 5.037, 18.502], [7.518, 9.839, 19.429], [0.051, 5.872, 16.282], [3.978, 0.862, 23.468], [2.228, 8.602, 21.706], [7.279, 6.377, 13.472], [5.728, 6.078, 21.512], [2.14, 6.193, 19.426], [3.977, 2.237, 21.998], [9.227, 3.347, 21.709], [5.728, 4.821, 23.094], [7.474, 3.672, 23.523], [3.976, 7.488, 21.995], [3.568, 5.717, 16.329], [7.476, 8.92, 23.52], [5.578, 7.304, 14.184], [4.126, 2.109, 19.902], [0.479, 3.669, 23.523], [9.18, 9.505, 17.41], [5.728, 10.07, 23.097], [9.229, 8.599, 21.706], [0.475, 6.11, 23.473], [5.756, 0.414, 19.385], [4.053, 10.035, 19.653], [9.231, 6.071, 21.513], [2.347, 0.451, 19.28], [2.222, 6.076, 21.515], [3.978, 3.671, 23.523], [0.162, 2.18, 19.534], [9.19, 0.519, 19.178], [0.477, 7.482, 21.999], [6.287, 4.153, 18.694], [5.611, 6.053, 19.364], [4.465, 0.735, 15.728], [0.478, 8.918, 23.525], [7.477, 6.113, 23.465], [0.239, 3.758, 17.142], [2.227, 4.82, 23.097], [7.476, 2.234, 21.999], [1.81, 6.656, 17.511], [8.781, 4.082, 18.93], [0.478, 2.234, 21.997], [5.727, 3.354, 21.703], [3.835, 3.709, 16.29], [0.426, 10.146, 19.391], [0.551, 7.377, 19.855], [5.73, 0.828, 21.516], [9.228, 4.819, 23.097], [0.475, 0.859, 23.469], [2.78, 1.759, 17.792], [2.189, 9.768, 15.13], [9.646, 2.436, 15.357], [3.014, 2.056, 15.829], [1.923, 7.773, 14.729], [0.701, 4.745, 19.499], [6.057, 1.932, 17.832], [0.732, 9.291, 11.164], [6.415, 1.121, 15.923], [6.773, 2.929, 14.722], [7.182, 4.926, 14.924], [8.983, 6.601, 12.129], [5.779, 9.714, 17.551], [0.018, 7.734, 15.415], [9.307, 6.098, 19.526], [5.204, 9.19, 13.53], [8.294, 0.517, 15.193], [0.464, 8.506, 18.127]]}, "structure_after_r2SCAN": {"cell_angstrom": [10.5, 10.5, 29.0], "elements": "O Si O O O O O O O O O O O Si Si Si O O Si Si O O O O Si Si O Si Si O Si O Si O O O O Si O Si Si O O O Si O O O O O Si O O O O O O O Si O Si O Si O O Si Si Si Si O O O O Hf O O O Hf O O O Hf O O Hf O O Hf Hf O O Hf O O O O Hf O O O O Hf Hf O Hf O Hf Hf O Hf O O O Hf O O Hf O O Hf O O O Hf Hf O Hf O O O O Hf Hf O O Hf O O O O O Hf O O O La Mg Mg O O O Mg O Mg La O O Mg O O Mg", "tags": "10011000111011110011001000001110011011000111110101101001111000011100110012112122211122112221111112212122222121121222112122112111221221122111222111111111111111111", "positions_angstrom": [[9.224, 8.532, 12.9], [8.002, 7.991, 6.361], [7.133, 3.147, 7.732], [7.959, 6.412, 9.734], [0.733, 4.401, 9.971], [8.863, 3.274, 5.824], [6.727, 7.056, 5.974], [1.797, 2.548, 8.811], [0.277, -0.112, 12.993], [5.346, 3.783, 12.543], [1.276, 6.625, 10.86], [3.029, 1.208, 6.897], [8.806, 0.228, 11.39], [4.653, 10.445, 12.582], [10.41, 3.534, 18.269], [1.874, 8.149, 11.176], [7.755, 9.486, 5.699], [6.931, 1.698, 5.475], [4.676, 5.074, 11.775], [7.538, 2.924, 18.139], [6.109, 5.636, 8.107], [7.339, 0.576, 7.835], [7.909, 2.617, 12.391], [2.779, 5.827, 8.713], [5.842, 5.8, 6.52], [6.678, 1.872, 8.602], [9.803, 2.257, 8.28], [6.895, 0.259, 6.277], [4.498, 8.961, 9.838], [1.342, 1.688, 14.335], [1.746, 0.238, 13.631], [10.271, 7.116, 8.492], [10.006, 3.238, 6.961], [3.882, 7.668, 15.339], [5.762, 5.326, 10.597], [5.298, 10.439, 6.279], [4.547, 6.39, 12.669], [6.364, 2.634, 13.082], [10.113, 4.796, 7.407], [2.876, 5.554, 7.113], [8.895, 7.682, 9.15], [7.287, 1.972, 10.068], [2.36, 9.436, 17.422], [4.917, 9.974, 11.027], [9.895, 9.538, 11.727], [9.324, 6.73, 17.234], [8.03, 8.326, 7.946], [3.217, 4.744, 11.079], [1.516, 6.285, 6.528], [3.098, 0.464, 12.697], [8.502, 1.758, 11.121], [4.183, 9.732, 8.445], [5.678, 1.206, 12.832], [0.881, 2.665, 6.312], [4.234, 6.1, 6.389], [9.079, 8.42, 10.536], [2.218, 8.242, 12.686], [3.131, 8.212, 10.175], [2.054, 5.386, 10.13], [3.01, 3.944, 6.919], [10.464, 6.344, 7.068], [6.355, 4.455, 5.705], [4.367, 0.51, 7.482], [9.251, 4.902, 14.57], [9.975, 2.403, 10.78], [6.319, 6.355, 9.522], [2.219, 2.569, 7.231], [7.271, 3.165, 6.119], [0.335, 2.879, 9.489], [5.664, 7.834, 9.616], [9.401, 7.14, 6.062], [5.075, 1.674, 8.385], [7.553, 1.925, 19.462], [9.309, 9.999, 22.655], [5.866, 7.098, 17.365], [8.612, 1.941, 17.213], [5.808, 8.535, 21.261], [7.486, 8.246, 17.533], [2.309, 0.758, 21.075], [2.31, 3.283, 21.263], [7.559, 0.792, 23.03], [9.05, 9.13, 14.918], [5.451, 5.662, 15.189], [1.894, 5.69, 14.745], [7.558, 7.417, 21.551], [4.057, 6.043, 23.022], [4.003, 7.045, 19.482], [4.375, 3.02, 17.683], [2.309, 10.0, 22.656], [4.06, 8.851, 23.082], [9.307, 0.752, 21.072], [3.914, 9.539, 16.191], [7.512, 7.021, 19.321], [7.439, 8.112, 15.328], [3.847, 4.968, 18.055], [7.601, 9.784, 19.029], [0.079, 5.848, 15.871], [4.059, 0.793, 23.026], [2.309, 8.533, 21.264], [7.225, 6.297, 13.219], [5.81, 6.009, 21.07], [2.202, 6.107, 19.001], [4.059, 2.168, 21.555], [9.309, 3.278, 21.266], [5.809, 4.752, 22.651], [7.556, 3.602, 23.081], [4.057, 7.419, 21.553], [3.507, 5.624, 15.925], [7.558, 8.851, 23.078], [5.637, 7.331, 14.066], [4.229, 2.044, 19.447], [0.56, 3.6, 23.081], [9.295, 9.497, 17.024], [5.81, 10.001, 22.655], [9.31, 8.53, 21.263], [0.556, 6.041, 23.031], [5.853, 0.385, 18.948], [4.161, 9.98, 19.095], [9.312, 6.002, 21.07], [2.406, 0.403, 18.878], [2.303, 6.007, 21.072], [4.059, 3.602, 23.081], [0.186, 2.136, 19.081], [9.273, 0.476, 18.763], [0.558, 7.413, 21.556], [6.346, 4.129, 18.214], [5.681, 6.01, 18.924], [4.419, 0.823, 15.516], [0.559, 8.849, 23.082], [7.558, 6.044, 23.022], [0.217, 3.751, 16.67], [2.308, 4.751, 22.654], [7.558, 2.165, 21.556], [1.818, 6.541, 17.082], [8.822, 4.037, 18.49], [0.559, 2.165, 21.555], [5.809, 3.285, 21.26], [3.746, 3.635, 15.843], [0.498, 10.099, 19.025], [0.628, 7.309, 19.409], [5.811, 0.759, 21.074], [9.309, 4.75, 22.655], [0.557, 0.79, 23.026], [2.683, 1.795, 17.461], [2.211, 9.782, 14.862], [9.57, 2.393, 14.89], [2.841, 1.99, 15.482], [1.987, 7.782, 14.455], [0.748, 4.675, 19.039], [6.132, 1.908, 17.441], [0.77, 9.286, 10.812], [6.436, 0.919, 15.664], [6.824, 2.928, 14.616], [7.194, 4.919, 14.715], [9.119, 6.339, 12.248], [5.963, 9.76, 17.027], [0.088, 7.719, 15.074], [9.375, 6.029, 19.097], [5.137, 9.281, 13.596], [8.288, 0.464, 14.8], [0.557, 8.492, 17.736]]}, "run_times": ["melt and quench of 2 cells with the learned potential PET-MAD, 64 runs (161 atoms): 1,964 to 5,217 s each on 4 vCPUs (AMD EPYC, Intel Xeon).", "r²SCAN relaxation, 127 runs (161 atoms): 102 to 968 s each on 16 vCPUs (AMD EPYC, Intel Xeon).", "HSE06 single point, 4 runs (161 atoms): 380 to 702 s each on 16 vCPUs (AMD EPYC, Intel Xeon)."]}